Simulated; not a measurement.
{"formula": "Cu2In3Ga9", "space_group": "Immm", "property": "electric field gradients and quadrupole couplings", "method": {"name": "r²SCAN", "program": "dft", "known_error": "In our tests on 74 crystals, 83 quadrupole couplings of various elements lay typically 10% from the measured ones, and within 25% four times in five, though small ones can be far off."}, "notes": ["The gradients are for atoms at rest. Vzz is the tensor's principal value of largest size. A coupling is the size of eQVzz/h, for the isotope's tabulated quadrupole moment Q (Stone, IAEA, INDC(NDS)-0833, 2021). A site's number counts its element's sites in the structure's order.", "Spin–orbit coupling is left out, which can move the gradients at and beside In. In our tests it moved some heavy elements' by next to nothing, and Bi's in Bi₂Se₃ by over half."], "caution": "Some of these results are doubtful; see the notes after them.", "structure": {"cell": {"a": 4.195, "b": 10.41, "c": 11.913}, "sites": [["Cu", "4g", 0, 0.2828, 0], ["In", "2b", 0, 0.5, 0.5], ["In", "4j", 0.5, 0, 0.3232], ["Ga", "2c", 0.5, 0.5, 0], ["Ga", "8l", 0, 0.1263, 0.1646], ["Ga", "8l", 0, 0.2164, 0.3729]], "relaxed_in": "r²SCAN", "starting_structure": "a calculated one from the Alexandria database"}, "values": {"sites": {"Cu": {"Vzz_1e21_V_per_m2": 1.53, "asymmetry": 0.59, "Vzz_axis": "along b", "isotope": "63Cu", "quadrupole_coupling_size_MHz": 8.14, "highest_NQR_line_MHz": 4.3}, "In1": {"Vzz_1e21_V_per_m2": 4.47, "asymmetry": 0.31, "isotope": "115In", "quadrupole_coupling_size_MHz": 83.4, "highest_NQR_line_MHz": 13.8}, "In2": {"Vzz_1e21_V_per_m2": 3.62, "asymmetry": 0.1, "isotope": "115In", "quadrupole_coupling_size_MHz": 67.6, "highest_NQR_line_MHz": 11.3}, "Ga1": {"Vzz_1e21_V_per_m2": 3.68, "asymmetry": 0.75, "isotope": "69Ga", "quadrupole_coupling_size_MHz": 15.2, "highest_NQR_line_MHz": 8.28}, "Ga2": {"Vzz_1e21_V_per_m2": 3.19, "asymmetry": 1.0, "isotope": "69Ga", "quadrupole_coupling_size_MHz": 13.2, "highest_NQR_line_MHz": 7.6}, "Ga3": {"Vzz_1e21_V_per_m2": 3.34, "asymmetry": 0.75, "isotope": "69Ga", "quadrupole_coupling_size_MHz": 13.8, "highest_NQR_line_MHz": 7.51}}}, "ground_state": {"method": "r²SCAN", "program": "dft", "energy_above_hull_meV_per_atom": 93, "magnetic_order": "none"}, "notes_on_the_results": {"notes": ["By Löwdin's projections, Cu's d orbitals hold 9.71 electrons, and dxy + dx²−y² − (dxz + dyz)/2 − dz² is −0.04, with z along the axis of Vzz. These counts move charge from anions to cations, so they compare only between sites with like neighbours, and to about 0.03 electron. A positive imbalance makes Vzz more positive, but uneven p orbitals, which aren't counted, often outweigh it.", "At In1, In2, Ga1, Ga2 and Ga3, a coarser mesh of k-points may change the gradient by up to a quarter, or by 0.04 × 10²¹ V/m² where it is small.", "Where the asymmetry is near 1, Vzz's sign and axis say little."]}, "run_times": {"this_property": ["r²SCAN single point with electric field gradients, 2 runs (14 atoms): 9 s (375 k-points) and 42 s (768 k-points) on 16 vCPUs.", "r²SCAN single point (14 atoms, 375 k-points): 40 s on 16 vCPUs (Intel Xeon).", "Together these used 24 vCPU-minutes."]}}